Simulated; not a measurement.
{"formula": "Fe4B3", "space_group": "Pnma", "property": "electric field gradients and quadrupole couplings", "method": {"name": "r²SCAN", "program": "dft", "known_error": "In our tests on 74 crystals, none a known magnet or with a U, 83 quadrupole couplings lay typically 10% from the measured ones, but small ones can be far off, and in four salts with nearly degenerate d orbitals Fe's Mössbauer splittings were mostly 1.6 to 3 times too large."}, "notes": ["The gradients are for atoms at rest. Vzz is the tensor's principal value of largest size. A coupling is the size of eQVzz/h, for the isotope's tabulated quadrupole moment Q (Stone, IAEA, INDC(NDS)-0833, 2021). A site's number counts its element's sites in the structure's order.", "The gradients are those of the magnetic state, whose order, uneven filling of the orbitals or slight distortion can give a site a gradient or an asymmetry that the structure's symmetry forbids. Where it makes a site's atoms differ, the largest is given. An NQR line leaves out the hyperfine field of that order, which would split it.", "The remaining notes are on the crystal's structure and ground state.", "r²SCAN puts the magnetic metals Cr, Fe and Co too low in energy beside many of their compounds, so one that has been made can seem unstable, most of all where that element is among its competing phases.", "r²SCAN can give a metal moments that are too large, or that the real one lacks, and can choose the wrong order."], "caution": "Some of these results are doubtful; see the notes after them.", "values": {"sites": {"Fe1": {"Vzz_1e21_V_per_m2": -2.71, "asymmetry": 0.15}, "Fe2": {"Vzz_1e21_V_per_m2": -1.74, "asymmetry": 0.34}, "Fe3": {"Vzz_1e21_V_per_m2": -2.26, "asymmetry": 0.62}, "Fe4": {"Vzz_1e21_V_per_m2": 1.48, "asymmetry": 0.42}, "B1": {"Vzz_1e21_V_per_m2": 0.41, "asymmetry": 0.78, "Vzz_axis": "at 67° to its shortest bond (to B)", "isotope": "11B", "quadrupole_coupling_size_MHz": 0.401, "highest_NQR_line_MHz": 0.22}, "B2": {"Vzz_1e21_V_per_m2": 0.49, "asymmetry": 0.21, "Vzz_axis": "at 90° to its shortest bond (to Fe)", "isotope": "11B", "quadrupole_coupling_size_MHz": 0.477, "highest_NQR_line_MHz": 0.24}, "B3": {"Vzz_1e21_V_per_m2": 0.45, "asymmetry": 0.12, "Vzz_axis": "at 75° to its shortest bond (to B)", "isotope": "11B", "quadrupole_coupling_size_MHz": 0.446, "highest_NQR_line_MHz": 0.223}}}, "structure": {"cell": {"a": 12.253, "b": 2.937, "c": 6.695}, "sites": [["Fe", "4c", 0.0484, 0.25, 0.2498], ["Fe", "4c", 0.1273, 0.25, 0.6579], ["Fe", "4c", 0.3022, 0.25, 0.8746], ["Fe", "4c", 0.3469, 0.25, 0.4797], ["B", "4c", 0.0226, 0.25, 0.9384], ["B", "4c", 0.239, 0.25, 0.1736], ["B", "4c", 0.4629, 0.25, 0.9797]], "relaxed_in": "r²SCAN", "starting_structure": "a guess, made by putting other elements into another crystal's structure, and relaxing or resizing it with learned potentials"}, "ground_state": {"method": "r²SCAN", "program": "dft", "energy_above_hull_meV_per_atom": 15, "magnetic_order": "ferromagnetic"}, "notes_on_the_results": {"notes": ["By Löwdin's projections, B1's p orbital along the axis of Vzz holds 0.96 electrons, and the two across it 0.94 each on average; B2's p orbital along the axis of Vzz holds 0.95 electrons, and the two across it 0.97 each on average; B3's p orbital along the axis of Vzz holds 0.95 electrons, and the two across it 0.95 each on average. These counts move charge from anions to cations, so they compare only between sites with like neighbours, and to about 0.03 electron. In our tests an imbalance of under 0.2 electron followed the gradient poorly.", "At Fe1, Fe2, Fe3 and Fe4, a coarser mesh of k-points may change the gradient by up to a quarter, or by 0.04 × 10²¹ V/m² where it is small."]}, "run_times": {"this_property": ["r²SCAN single point with electric field gradients, 2 runs (28 atoms, spin-polarised): 2.3 min (216 k-points) and 3.7 min (432 k-points) on 16 vCPUs (Intel Xeon).", "r²SCAN single point (28 atoms, 360 k-points, spin-polarised): 3.4 min on 16 vCPUs (Intel Xeon).", "Together these used 2.5 vCPU-hours."]}}